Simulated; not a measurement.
{"formula": "ZrPd", "space_group": "Cmcm", "property": "relaxed structure and ground state", "method": {"name": "PBEsol", "program": "dft", "in_general": "The crystal is relaxed with density functional theory in a plane-wave PAW code, using PBEsol, a GGA functional, with spin. DFT starts from a learned potential's guess (PET-MAD or PET-OMat) where that lies near the starting structure, and from the starting structure too where the guess goes far. A few collinear magnetic orders are tried wherever a moment survives, and the relaxation keeps the starting symmetry unless such an order lowers it. All this is at 0 K, for perfectly ordered crystals, without zero-point energy, spin–orbit coupling, a Hubbard U or long-range dispersion forces."}, "structure": {"cell": {"a": 3.315, "b": 10.296, "c": 4.336}, "sites": [["Zr", "4c", 0, 0.142, 0.25], ["Pd", "4c", 0, 0.4121, 0.25]], "relaxed_in": "PBEsol", "starting_structure": "a calculated one from the Materials Project", "before_relaxation": {"space_group": "Cmcm", "cell": {"a": 3.377, "b": 10.417, "c": 4.333}, "sites": [["Zr", "4c", 0, 0.1408, 0.25], ["Pd", "4c", 0, 0.4108, 0.25]]}}, "values": {"volume_Å3_per_atom": 18.5, "density_g_per_cm3": 8.87, "formation_energy_eV_per_atom": -0.671, "band_gap_eV": 0.0, "magnetic_order": "none"}, "notes_on_the_results": {"notes": ["Relaxed ZrPd: space group Cmcm, 4 atoms in the primitive cell, 18.50 Å³ per atom, 8.87 g/cm³", "Neighbours: Zr has 7 Pd (1 at 2.78, 4 at 2.79 and 2 at 2.89 Å) and 6 Zr (2 at 3.32 and 4 at 3.52 Å). Pd has 7 Zr (1 at 2.78, 4 at 2.79 and 2 at 2.89 Å) and 4 Pd (2 at 2.82 and 2 at 3.32 Å).", "Formation energy: −0.671 eV per atom, from hcp Zr (space group P6_3/mmc) and fcc Pd (space group Fm-3m).", "Magnetism: no moments. No lower state came from starting with parallel or opposed spins.", "Band gap (PBEsol): none, so it is a metal. The density of states at the Fermi level, averaged over about 0.1 eV, is 0.70 per eV per atom."]}, "run_times": {"this_calculation": ["PBEsol single point, 11 runs: from 4 s (4 atoms, 432 k-points, light settings) to 28 s (8 atoms, 240 k-points, spin-polarised, light settings) on 4 vCPUs, summing to 2.6 min.", "PBEsol relaxation (4 atoms, 480 k-points, 7 steps): 19 s on 4 vCPUs (Intel Xeon).", "PBEsol relaxation (4 atoms, 3,000 k-points, 5 steps): 18 s on 16 vCPUs (AMD EPYC).", "PBEsol single point with band energies (4 atoms, 576 k-points, bands at 490 k-points): 23 s on 4 vCPUs (Intel Xeon).", "Together these used 18 vCPU-minutes."]}}